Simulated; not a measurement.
{"formula": "Cs3CrF7", "space_group": "Pbam", "property": "electric field gradients and quadrupole couplings", "method": {"name": "r²SCAN+U (U = 1 eV on Cr)", "program": "dft", "known_error": "In our tests on 74 crystals, none a known magnet or with a U, 83 quadrupole couplings lay typically 10% from the measured ones, but small ones can be far off, and in four salts with nearly degenerate d orbitals Fe's Mössbauer splittings were mostly 1.6 to 3 times too large."}, "notes": ["The gradients are for atoms at rest. Vzz is the tensor's principal value of largest size. A coupling is the size of eQVzz/h, for the isotope's tabulated quadrupole moment Q (Stone, IAEA, INDC(NDS)-0833, 2021). A site's number counts its element's sites in the structure's order.", "The gradients are those of the magnetic state, whose order, uneven filling of the orbitals or slight distortion can give a site a gradient or an asymmetry that the structure's symmetry forbids. Where it makes a site's atoms differ, the largest is given. An NQR line leaves out the hyperfine field of that order, which would split it.", "The remaining notes are on the crystal's structure and ground state.", "In our tests on five chlorides and bromides, the gap in r²SCAN with a U was up to 1.5 eV too narrow. We have tested no fluoride, whose gap may be several eV too narrow.", "r²SCAN+U can choose the wrong magnetic order, or give one to a crystal that really has none.", "With a U, an order of the d orbitals can distort a crystal far more than it really does."], "caution": "Some of these results are doubtful; see the notes after them.", "structure": {"cell": {"a": 8.31, "b": 8.39, "c": 6.26}, "sites": [["Cs", "2a", 0, 0, 0], ["Cs", "4h", 0.1902, 0.3091, 0.5], ["Cr", "2c", 0, 0.5, 0], ["F", "2b", 0, 0, 0.5], ["F", "4g", 0.1528, 0.3431, 0], ["F", "8i", 0.1112, 0.6066, 0.208]], "relaxed_in": "r²SCAN+U (U = 1 eV on Cr)", "starting_structure": "a measured one from the Crystallography Open Database"}, "values": {"sites": {"Cs1": {"Vzz_1e21_V_per_m2": -2.82, "asymmetry": 0.53, "isotope": "133Cs", "quadrupole_coupling_size_MHz": 0.233, "highest_NQR_line_MHz": 0.049}, "Cs2": {"Vzz_1e21_V_per_m2": 2.34, "asymmetry": 0.94, "isotope": "133Cs", "quadrupole_coupling_size_MHz": 0.194, "highest_NQR_line_MHz": 0.038}, "Cr": {"Vzz_1e21_V_per_m2": 11.0, "asymmetry": 0.1, "Vzz_axis": "at 54° to its shortest bond (to F)", "isotope": "53Cr", "quadrupole_coupling_size_MHz": 40.1, "highest_NQR_line_MHz": 20.1}, "F1": {"Vzz_1e21_V_per_m2": 0.52, "asymmetry": 0.14}, "F2": {"Vzz_1e21_V_per_m2": 8.86, "asymmetry": 0.43}, "F3": {"Vzz_1e21_V_per_m2": 9.27, "asymmetry": 0.41}}}, "ground_state": {"method": "r²SCAN+U", "program": "dft", "energy_above_hull_meV_per_atom": 0, "magnetic_order": "ferromagnetic", "kind_of_order_is_decided_in_this_method": false}, "notes_on_the_results": {"notes": ["Among the atoms of Cr, Vzz lies along 2 different directions.", "By Löwdin's projections, Cr's d orbitals hold 3.95 electrons, and dxy + dx²−y² − (dxz + dyz)/2 − dz² is +0.47, with z along the axis of Vzz. These counts move charge from anions to cations, so they compare only between sites with like neighbours, and to about 0.03 electron. A positive imbalance makes Vzz more positive, but uneven p orbitals, which aren't counted, often outweigh it.", "Where the asymmetry is near 1, Vzz's sign and axis say little.", "The remaining notes are on the crystal's structure and ground state.", "The crystal's structure is within 0.1 Å of space group P4/mbm.", "The crystal's relaxation began in space group P4/mbm with 22 atoms in the primitive cell, and didn't keep that symmetry.", "The magnetic order is undecided, since the lowest states are too close to rank with confidence.", "The electrons with a U may settle in several states, and this is the lowest that a search found in this cell."]}, "run_times": {"this_property": ["r²SCAN+U single point with electric field gradients (22 atoms, 108 k-points, spin-polarised): 40 s on 16 vCPUs (AMD EPYC).", "r²SCAN+U single point (22 atoms, 108 k-points, spin-polarised): 69 s on 16 vCPUs (AMD EPYC).", "Together these used 29 vCPU-minutes."]}}